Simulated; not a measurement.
{"material": "amorphous Hf₄₈Y₂₅La₁₈Al₉ oxide", "family": "amorphous high-κ oxides", "design": {"base": "Hf", "second": "La", "second_percent": 18, "third": "Y", "third_percent": 25, "fourth": "Al", "fourth_percent": 9, "nitrogen": 0}, "nominal_atomic_percent": {"Al": 3.28, "Hf": 17.52, "La": 6.57, "O": 63.5, "Y": 9.12}, "method": "The learned potential PET-MAD-S 1.6 cooled 6 melts of about 100 atoms (starting temperature 4000 to 4500 K) at 95 to 270 K/ps, with its pressure corrected to DFT's, to 45% of their starting temperature, and then to 300 K in a few ps. r²SCAN+rVV10 then relaxed each glass's atoms and volume at 0 K. Springs kept the hot anions from pairing. So fast a quench leaves more disorder than a real glass has, and the composition may really crystallise or unmix. VASP then calculated the cells in r²SCAN+rVV10 at one k-point, without spin. A learned potential proposes how the ions follow a strain or a field, and directions in which it slides are pinned. That can leave one cell's modulus a fifth too high. The moduli are Voigt's averages, an upper bound. Neighbours are counted within 1.32 times the cation's usual distance to its three nearest anions, and their means are over the cations. The mean bond length averages each kind of bond's median. The formation energy is from the elements' crystals and molecules, with no correction. The electrons' responses are plain r²SCAN's. The spectrum is of independent electrons on a finer mesh, with the empty bands raised by HSE06's shift. Tauc's line is fitted where α is 30,000 to 200,000 per cm, and no gap is given where it ends well below the cells' lowest transitions. The index is at 633 nm, from ε∞ in a finite field, with that spectrum's dispersion.", "check_against_measurements": {"summary": "Against measurements on dense films and bulk glasses of oxides and oxynitrides, this method's mean error, and its root-mean-square error in a change, were: density 1% low and 5% (45 cases); Young's modulus 18% low and 21% (29 cases); index 1% high and 3% (34 cases); dielectric constant κ 3% low and 37% (76 cases); Tauc gap 13% low and 23% (31 cases, and 1 with no value). Over amorphous materials of all sorts, they were 1% high and 2% for 50 bond lengths, and 1% high and 13% for 53 coordination numbers. No formation energy or thermal conductivity was compared.", "properties": {"density": {"bar": "met", "least_change_taken_as_resolved": "12%"}, "Young's modulus": {"bar": "missed, with an error in a change of 21% (23% among films), against a bar of 11% and 64% for predicting no change", "least_change_taken_as_resolved": "26%"}, "refractive index": {"bar": "missed, with an error in a change of 4.1% among films, against a bar of 3.5% and 19% for predicting no change", "least_change_taken_as_resolved": "7%"}, "dielectric constant κ": {"bar": "missed, with an error in a change of 37% (45% among films), against a bar of 15% and 90% for predicting no change", "least_change_taken_as_resolved": "57%"}, "Tauc gap": {"bar": "missed, with an error in a change of 23%, against a bar of 9% and 39% for predicting no change", "least_change_taken_as_resolved": "26%"}, "mean bond length": {"bar": "missed, with an error in a change of 2.7% among films, against a bar of 2% and 22% for predicting no change", "least_change_taken_as_resolved": "4%"}, "mean coordination number": {"bar": "missed, with an error in a change of 13% (15% among films), against a bar of 10% and 69% for predicting no change", "least_change_taken_as_resolved": "17%"}}}, "density_g_per_cm3": {"mean": 7.39, "standard_error": 0.053, "cells": 6}, "youngs_modulus_gpa": {"mean": 121.546, "standard_error": 1.999, "cells": 6}, "refractive_index": {"mean": 2.036, "standard_error": 0.006, "cells": 4}, "static_dielectric_constant": {"mean": 20.122, "standard_error": 0.732, "cells": 4}, "tauc_gap_ev": {"mean": 5.474, "standard_error": 0.101, "cells": 4}, "mean_coordination": {"mean": 6.359, "standard_error": 0.056, "cells": 6}, "mean_bond_length_angstrom": {"mean": 2.214, "standard_error": 0.003, "cells": 6}, "formation_energy_ev_per_atom": {"mean": -3.737, "standard_error": 0.006, "cells": 6}, "neighbours": {"Al": {"O": {"number": 4.5, "median_distance_angstrom": 1.797}}, "Hf": {"O": {"number": 6.16, "median_distance_angstrom": 2.098}}, "La": {"O": {"number": 7.282, "median_distance_angstrom": 2.48}}, "O": {"Al": {"number": 0.235, "median_distance_angstrom": 1.797}, "Hf": {"number": 1.705, "median_distance_angstrom": 2.098}, "La": {"number": 0.742, "median_distance_angstrom": 2.48}, "Y": {"number": 0.971, "median_distance_angstrom": 2.316}}, "Y": {"O": {"number": 6.764, "median_distance_angstrom": 2.316}}}, "spectrum": {"note": "Near and below the gap it includes the defect states that so fast a quench leaves.", "photon_energy_ev": [4.5, 5.0, 5.5, 6.0, 6.5, 7.0, 7.5, 8.0, 8.5], "epsilon_2": [0.0, 0.0, 0.055, 0.343, 1.206, 2.604, 3.946, 4.624, 4.985]}, "notes_on_the_results": {"remarks": ["1 of the 6 melts showed Bragg peaks at first, and ended amorphous only when cooled again, faster.", "HSE06's highest filled and lowest empty levels at Γ, which may be a defect's, lie 5.57, 5.10, 5.24, 5.28 eV apart in the cells. It puts the six levels on each side of the gap 1.12 eV further apart, on average, than r²SCAN does.", "Tauc's line is fitted to the cells' mean r²SCAN spectrum of independent electrons, raised by that much, where α is 30,000 to 200,000 cm⁻¹. α first reaches 10,000 cm⁻¹ at 5.60 eV and 100,000 cm⁻¹ at 6.35 eV.", "The cells' own indices are 2.029, 2.047, 2.045, 2.024, and those cells' mean density is 7.415 g/cm³."]}, "run_times": ["melt and quench on the learned potential PET-MAD-S 1.6, 6 runs (96 to 104 atoms): 8,599 to 12,094 s each on 4 vCPUs (AMD EPYC).", "r²SCAN+rVV10 relaxation in VASP, 6 runs (96 to 104 atoms): 368 to 1,768 s each on 16 vCPUs (AMD EPYC, Intel Xeon).", "r²SCAN response to a field in VASP, 4 runs (96 to 104 atoms): 1,488 to 1,827 s each on 16 vCPUs (Intel Xeon).", "r²SCAN+rVV10 force constants in VASP, 4 runs (96 to 104 atoms): 709 to 1,317 s each on 16 vCPUs (AMD EPYC, Intel Xeon).", "r²SCAN+rVV10 elastic constants in VASP, 6 runs (96 to 104 atoms): 1,136 to 2,473 s each on 16 vCPUs (AMD EPYC, Intel Xeon).", "HSE06 levels in VASP, 4 runs (96 to 104 atoms): 288 to 419 s each on 16 vCPUs (AMD EPYC, Intel Xeon).", "r²SCAN optical spectrum in VASP, 4 runs (96 to 104 atoms): 702 to 1,317 s each on 16 vCPUs (AMD EPYC, Intel Xeon)."]}